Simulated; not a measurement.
{"subject": "A step of wet etching: the Ge–Si bond of Ge(SiH₃)(OH)₂–SiH₃, attacked in water by HO₂⁻, as an oxidant, with 2 further water molecules", "context": "The cluster is a free molecule that stands for one site of SiGe, with no lattice to hold it. The etchant is met in the SC-1 clean. Clusters and etchants are crossed systematically, so this needn't be a workable etch, and one step's rate isn't a film's etch rate.", "cluster_smiles": "[OH][Ge:1]([OH])([SiH3])[SiH3:2]", "etchant_smiles": "[O-:3][OH:4]", "numbered_atoms": "1 is the centre, 2 leaves it, and 3 or an atom like it attacks, and parts from 4. Protons on N, O, S and halogens are free to move, so the names are of the starting forms.", "total_charge": -1, "method": {"search": "A learned potential (OrbMol-v2), with a correction for the solvent that we fitted to DFT, searched at random for the complexes, intermediates and saddles, with protons passing directly or by way of the other molecules. It kept only paths on which the named etchant breaks the named bond, though a water may bind the centre too, and which leave the cluster's other bonds whole. So an attack by another of the molecules, on another bond or on a capping group may be faster. Most of that search ran on a quicker network that we taught to copy the potential, which then refined the lowest. All structures are closed shells, so no path by way of radicals, or of the solid's own electrons and holes, was searched.", "structures_and_vibrations": "B3LYP-D4 in PySCF, in a C-PCM continuum of water with SMD's radii (but at least 2 Å for metals), then converged the lowest candidates, followed each saddle downhill to both its ends by relaxations in short steps, and gave the vibrations, by differences of its forces. Its basis is def2-SVP on H to F, and def2-TZVP on heavier atoms without the main groups' f functions, with diffuse functions on N, chalcogens and halogens. Every structure, vibration and energy here is from DFT or beyond. ", "energies": "Final energies are single points by PySCF, in the def2-TZVPD basis with density fitting, in SMD's continuum of water at 25 °C, with SMD18's radii for Br and I and at least 2 Å for each metal. Elements past Kr have def2's scalar-relativistic core potentials, and there is no other relativity, no spin–orbit coupling and no counterpoise correction. The second continuum is C-PCM, with 1.2 times the van der Waals radii (1.32 Å for H, and at least 2.4 Å for metals) and no surface tensions. The values in a vacuum are on the same structures. There most ions with two or more negative charges don't bind their last electrons, which only the basis holds in. CCSD(T) is a composite estimate of its basis limit in a vacuum, with ωB97M-V's solvation energy added: Hartree–Fock in quadruple zeta, MP2's correlation extrapolated from triple and quadruple zeta (both by PySCF), and Psi4's DLPNO-CCSD(T) less its local MP2 in triple zeta, with its normal cut-offs, but for a tight one on pairs and looser ones on triples. The bases are jun-cc-pV(n+d)Z for H, B to F and Al to Cl, cc-pwCVnZ for the d block, and aug-cc-pwCVnZ less its highest diffuse shell for the heavier p block, with core potentials from Cu on. The d block's outer cores and the heavier p block's d shells are correlated, and other cores are frozen. On 14 small reactions of ours, the local approximation was 0.014 eV (0.6% of their mean size) from canonical CCSD(T) on average, and at most 0.04 eV (3%), and bound every complex a little too weakly.", "charges_and_bond_orders": "Charges, Wiberg's bond orders (both in intrinsic atomic orbitals) and frontier levels are ωB97M-V's in SMD. Atoms are numbered by their lines in that point's own structure, and angles are in degrees.", "free_energies": "A free energy adds to each method's energy the zero-point and thermal terms of a rigid rotor and harmonic oscillator, with Grimme's free-rotor entropy for soft modes, at 1 mol/L. Each state is the lowest arrangement that was found for it, with no symmetry number or entropy of conformers, so values are for one bond. Changes of conformer and of hydrogen bonds, the moves of protons away from an intermediate's centre or within the reactants' and products' complexes, and a metal's uptake of water are all taken to be fast.", "barriers_and_rates": "The barrier is the largest rise in free energy along the path, from the separate reactants, their complex, or any intermediate that is reached before that rise's top. B3LYP-D4, with estimated thermal terms, judges which minima off the path are so reached. But where such a minimum seemed deep enough to raise the barrier, and its way in lay within about 30 kJ/mol of that top, ωB97M-V at 25 °C settles it for all methods. Every method's barrier is along the path that is lowest by ωB97M-V, which needn't be its own lowest. Rates are Eyring's, with no tunnelling or recrossing. The continuum is that of pure water at 25 °C at every temperature, which is a rough stand-in for a hot or concentrated bath, and its own entropy is counted in the energy. Bringing molecules together costs a gas's entropy here, so a barrier from the separate reactants probably grows too fast with temperature, by roughly 15 kJ/mol in 100 K, and these rates give no reliable activation energy."}, "known_errors": "These calculations missed their check against measurements, in every method. On 31 measured rates of molecules in water, ωB97M-V's barriers are 13 kJ/mol (17%) off on average, which is over a hundredfold in rate. It orders 49 of 53 clearly different pairs of molecules' rates rightly, but its differences are about as far off as the measured ones are large. Against 19 etch rates of Si, Ge and their compounds, each taken as one site's barrier, it's 27 kJ/mol (30%) off, and orders only 16 of 21 clear pairs rightly, so it doesn't predict selectivities. Its 22 activation energies are 30 kJ/mol (51%) too low on average. No molecule tested an oxidation, fluoride's attack on Si, or any bond of Si or Ge but Si–O, and nothing tested HfO₂, ZrO₂, a low-k film or any III–V compound but AlN. For bonds of Ge, ωB97M-V rightly makes SiGe slower than Si in TMAH, but with a barrier 40 kJ/mol (46%) too high. That of Ge in H₂O₂ is 57 (83%) too high, which wrongly makes it slower than Si there, though it really etches far faster. In our oxidations by peroxides, ωB97M-V is on average 14 kJ/mol (about 12% of the barrier) above CCSD(T) at 100 highest saddles whose O–O is over 1.7 Å, by up to 49, but on average level with it at 292 shorter ones. So a barrier with a long O–O is probably too high, and its choice between two mechanisms with unlike O–O lengths is unreliable. The products' complex is the lowest oxidised form that was found, which may lie further steps beyond the last saddle. In our own tests, three new searches in place of the one, with an earlier and less thorough way of following them up, moved 102 barriers by 4 kJ/mol (6%) on average, 13 of them by over 10, and by at most 26. Converging and vibrating the structures again in a triple-zeta basis on every atom moved 21 smaller cases' barriers by 1.2 kJ/mol (1.4%) on average, and by at most 4. The forces leave out the grid's response. Adding it, on a finer grid, moved 34 structures' free energies by 0.3 kJ/mol on average (0.4% of a typical barrier), and by at most 3.", "separate_reactants": {"about": "The zero of every level is the cluster alone at 1 mol/L, and the etchant together with its waters at 1 mol/L, each in the continuum.", "cluster": {"centre": "Ge2", "centre's_charge": 0.85, "centre's_neighbours": [{"atoms": "Ge2–Si5", "group": "SiH₃, which leaves", "length_ang": 2.409, "bond_order": 0.93, "charge": 0.41}, {"atoms": "Ge2–O1", "group": "OH", "length_ang": 1.83, "bond_order": 0.74, "charge": -0.89, "hydrogen_bonds_accepted": 0, "angle_from_the_leaving_atom": 109}, {"atoms": "Ge2–O3", "group": "OH", "length_ang": 1.83, "bond_order": 0.74, "charge": -0.89, "hydrogen_bonds_accepted": 0, "angle_from_the_leaving_atom": 110}, {"atoms": "Ge2–Si4", "group": "SiH₃", "length_ang": 2.398, "bond_order": 0.96, "charge": 0.44, "angle_from_the_leaving_atom": 123}], "highest_filled_eV": -9.511, "lowest_empty_eV": 0.824}, "etchant_with_its_waters": {"molecules": "HO₂⁻ + 2 H₂O", "highest_filled_eV": -8.698}}, "mechanism": "oxidation in several steps", "lowest_path_found": [{"point": "the reactants' complex", "molecules": "GeSi₂H₈O₂ + HO₂⁻ + 2 H₂O", "free_energy_at_25_C_kJ_per_mol": {"ωB97M-V": 20.6, "PBE0-D3(BJ)": 14.7, "r²SCAN-D4": 8.4, "LC-ωPBE-D3(BJ)": 23.6, "ωB97M-V in C-PCM": 14.6}, "energy_without_thermal_terms_by_ωB97M-V_kJ_per_mol": -50.3, "centre": "Ge2", "centre's_charge": 0.85, "centre's_neighbours": [{"atoms": "Ge2–Si5", "group": "SiH₃, which leaves", "length_ang": 2.411, "bond_order": 0.93, "charge": 0.39}, {"atoms": "Ge2–O1", "group": "OH", "length_ang": 1.809, "bond_order": 0.78, "charge": -0.94, "hydrogen_bonds_accepted": 0, "angle_from_the_leaving_atom": 110}, {"atoms": "Ge2–O3", "group": "OH", "length_ang": 1.833, "bond_order": 0.74, "charge": -0.87, "hydrogen_bonds_accepted": 1, "angle_from_the_leaving_atom": 109}, {"atoms": "Ge2–Si4", "group": "SiH₃", "length_ang": 2.402, "bond_order": 0.95, "charge": 0.42, "angle_from_the_leaving_atom": 120}]}, {"point": "saddle 1", "what": "Between the two ends of its descents, Si5–O6 forms.", "unstable_mode_per_cm": "61i", "that_mode_mostly_changes": ["Si5–O6"], "free_energy_at_25_C_kJ_per_mol": {"ωB97M-V": 25.5, "PBE0-D3(BJ)": 23.5, "r²SCAN-D4": 17.6, "LC-ωPBE-D3(BJ)": 30.8, "ωB97M-V in C-PCM": 12.9}, "energy_without_thermal_terms_by_ωB97M-V_kJ_per_mol": -45.9, "centre": "Ge2", "centre's_charge": 0.84, "centre's_neighbours": [{"atoms": "Ge2–Si5", "group": "SiH₃, which leaves", "length_ang": 2.413, "bond_order": 0.92, "charge": 0.42}, {"atoms": "Ge2–O1", "group": "OH", "length_ang": 1.825, "bond_order": 0.76, "charge": -0.91, "hydrogen_bonds_accepted": 0, "angle_from_the_leaving_atom": 113}, {"atoms": "Ge2–O3", "group": "OH", "length_ang": 1.823, "bond_order": 0.76, "charge": -0.91, "hydrogen_bonds_accepted": 0, "angle_from_the_leaving_atom": 113}, {"atoms": "Ge2–Si4", "group": "SiH₃", "length_ang": 2.402, "bond_order": 0.95, "charge": 0.41, "angle_from_the_leaving_atom": 117}], "other_changing_bonds": [{"atoms": "Si5–O6", "length_ang": 2.541, "bond_order": 0.11}]}, {"point": "intermediate 1", "what": "an intermediate with the bond whole", "molecules": "GeSi₂H₉O₄⁻ + 2 H₂O", "free_energy_at_25_C_kJ_per_mol": {"ωB97M-V": -0.6, "PBE0-D3(BJ)": 4.0, "r²SCAN-D4": -1.6, "LC-ωPBE-D3(BJ)": 19.5, "ωB97M-V in C-PCM": -12.3}, "energy_without_thermal_terms_by_ωB97M-V_kJ_per_mol": -66.9, "centre": "Ge2", "centre's_charge": 0.63, "centre's_neighbours": [{"atoms": "Ge2–Si5", "group": "SiH₃(O), which leaves", "length_ang": 2.692, "bond_order": 0.57, "charge": 0.76}, {"atoms": "Ge2–O1", "group": "OH", "length_ang": 1.924, "bond_order": 0.61, "charge": -0.88, "hydrogen_bonds_accepted": 1, "angle_from_the_leaving_atom": 111}, {"atoms": "Ge2–O3", "group": "OH", "length_ang": 1.867, "bond_order": 0.73, "charge": -0.93, "hydrogen_bonds_accepted": 0, "angle_from_the_leaving_atom": 115}, {"atoms": "Ge2–Si4", "group": "SiH₃", "length_ang": 2.457, "bond_order": 0.94, "charge": 0.33, "angle_from_the_leaving_atom": 133}]}, {"point": "saddle 2", "what": "Between the two ends of its descents, Ge2–Si5 breaks.", "unstable_mode_per_cm": "41i", "that_mode_mostly_changes": ["Ge2–Si5"], "free_energy_at_25_C_kJ_per_mol": {"ωB97M-V": 20.9, "PBE0-D3(BJ)": 25.5, "r²SCAN-D4": 10.1, "LC-ωPBE-D3(BJ)": 51.3, "ωB97M-V in C-PCM": 6.8}, "energy_without_thermal_terms_by_ωB97M-V_kJ_per_mol": -48.2, "centre": "Ge2", "centre's_charge": 0.54, "centre's_neighbours": [{"atoms": "Ge2–Si5", "group": "SiH₃(O), which leaves", "length_ang": 2.897, "bond_order": 0.32, "charge": 0.87}, {"atoms": "Ge2–O1", "group": "OH", "length_ang": 1.904, "bond_order": 0.67, "charge": -0.93, "hydrogen_bonds_accepted": 0, "angle_from_the_leaving_atom": 125}, {"atoms": "Ge2–O3", "group": "OH", "length_ang": 1.925, "bond_order": 0.64, "charge": -0.87, "hydrogen_bonds_accepted": 1, "angle_from_the_leaving_atom": 102}, {"atoms": "Ge2–Si4", "group": "SiH₃", "length_ang": 2.457, "bond_order": 0.95, "charge": 0.32, "angle_from_the_leaving_atom": 132}]}, {"point": "intermediate 2", "what": "an intermediate with the bond broken and nothing in its place", "molecules": "GeSiH₅O₂⁻ + SiH₄O₂ + 2 H₂O", "free_energy_at_25_C_kJ_per_mol": {"ωB97M-V": -16.8, "PBE0-D3(BJ)": -0.5, "r²SCAN-D4": -8.5, "LC-ωPBE-D3(BJ)": 17.2, "ωB97M-V in C-PCM": -33.8}, "energy_without_thermal_terms_by_ωB97M-V_kJ_per_mol": -85.1, "centre": "Ge2", "centre's_charge": 0.36, "centre's_neighbours": [{"atoms": "Ge2–Si5", "group": "SiH₃(O), which leaves", "length_ang": 4.273, "bond_order": 0, "charge": 1.02}, {"atoms": "Ge2–O1", "group": "OH", "length_ang": 1.938, "bond_order": 0.67, "charge": -0.86, "hydrogen_bonds_accepted": 1, "angle_from_the_leaving_atom": 164}, {"atoms": "Ge2–O3", "group": "OH", "length_ang": 1.981, "bond_order": 0.6, "charge": -0.81, "hydrogen_bonds_accepted": 2, "angle_from_the_leaving_atom": 73}, {"atoms": "Ge2–Si4", "group": "SiH₃", "length_ang": 2.513, "bond_order": 0.97, "charge": 0.28, "angle_from_the_leaving_atom": 76}]}, {"point": "saddle 3", "what": "Between the two ends of its descents, Ge2–O6 forms and O6–O7 breaks.", "unstable_mode_per_cm": "246i", "that_mode_mostly_changes": ["O6–O7", "Ge2–O6"], "free_energy_at_25_C_kJ_per_mol": {"ωB97M-V": 27.5, "PBE0-D3(BJ)": 27.3, "r²SCAN-D4": 0.3, "LC-ωPBE-D3(BJ)": 62.9, "ωB97M-V in C-PCM": 9.8}, "energy_without_thermal_terms_by_ωB97M-V_kJ_per_mol": -38.5, "centre": "Ge2", "centre's_charge": 0.6, "centre's_neighbours": [{"atoms": "Ge2–Si5", "group": "SiH₃(O), which leaves", "length_ang": 2.826, "bond_order": 0.37, "charge": 0.84}, {"atoms": "Ge2–O1", "group": "OH", "length_ang": 1.905, "bond_order": 0.65, "charge": -0.87, "hydrogen_bonds_accepted": 1, "angle_from_the_leaving_atom": 103}, {"atoms": "Ge2–O3", "group": "OH", "length_ang": 1.876, "bond_order": 0.71, "charge": -0.93, "hydrogen_bonds_accepted": 0, "angle_from_the_leaving_atom": 124}, {"atoms": "Ge2–Si4", "group": "SiH₃", "length_ang": 2.462, "bond_order": 0.92, "charge": 0.32, "angle_from_the_leaving_atom": 128}, {"atoms": "Ge2–O6", "group": "O(O)(Si)", "length_ang": 2.593, "bond_order": 0.15, "charge": -0.56, "hydrogen_bonds_accepted": 1, "angle_from_the_leaving_atom": 37}], "other_changing_bonds": [{"atoms": "O6–O7", "length_ang": 1.573, "bond_order": 0.87}]}, {"point": "the products' complex", "molecules": "GeSiH₆O₃ + SiH₃O⁻ + 2 H₂O", "free_energy_at_25_C_kJ_per_mol": {"ωB97M-V": -457.4, "PBE0-D3(BJ)": -442.3, "r²SCAN-D4": -458.6, "LC-ωPBE-D3(BJ)": -448.2, "ωB97M-V in C-PCM": -470.2}, "energy_without_thermal_terms_by_ωB97M-V_kJ_per_mol": -526.4, "centre": "Ge2", "centre's_charge": 1.31, "centre's_neighbours": [{"atoms": "Ge2–Si5", "group": "SiH₃(O), which leaves", "length_ang": 5.126, "bond_order": 0, "charge": 1.02}, {"atoms": "Ge2–O1", "group": "OH", "length_ang": 1.796, "bond_order": 0.78, "charge": -0.91, "hydrogen_bonds_accepted": 0}, {"atoms": "Ge2–O3", "group": "OH", "length_ang": 1.779, "bond_order": 0.82, "charge": -0.91, "hydrogen_bonds_accepted": 0}, {"atoms": "Ge2–Si4", "group": "SiH₃", "length_ang": 2.39, "bond_order": 0.93, "charge": 0.43}, {"atoms": "Ge2–O6", "group": "OH", "length_ang": 1.827, "bond_order": 0.69, "charge": -0.86, "hydrogen_bonds_accepted": 1}], "imaginary_modes_counted_as_real_per_cm": ["25i"]}], "barrier": {"at_25_C_kJ_per_mol": {"ωB97M-V": 58.9, "PBE0-D3(BJ)": 45.0, "r²SCAN-D4": 25.9, "LC-ωPBE-D3(BJ)": 62.9, "ωB97M-V in C-PCM": 60.5}, "range_over_the_methods_kJ_per_mol": 37.0, "that_range_as_percent_of_ωB97M-V's_barrier": 63, "by_ωB97M-V_it_runs": "from intermediate 5, a side well that is reached more easily than that top, to saddle 3", "its_parts_by_ωB97M-V_kJ_per_mol": {"energy_in_a_vacuum": 70.9, "the_continuum": -2.8, "zero_point_energy": -7.8, "thermal_enthalpy": 2.3, "minus_T_times_entropy": -3.7}, "the_same_rise_by_the_structures'_B3LYP-D4_kJ_per_mol": 53.9}, "rates": [{"celsius": 25, "barrier_by_ωB97M-V_kJ_per_mol": 58.9, "log10_of_the_rate_per_second_with_1_mol_per_L_of_etchant": {"ωB97M-V": 2.5, "PBE0-D3(BJ)": 4.9, "r²SCAN-D4": 8.3, "LC-ωPBE-D3(BJ)": 1.8, "ωB97M-V in C-PCM": 2.2}, "log10_of_the_dilute_rate_constant_from_the_separate_reactants_by_ωB97M-V_L_per_mol_s": 8.0}, {"celsius": 80, "barrier_by_ωB97M-V_kJ_per_mol": 58.1, "log10_of_the_rate_per_second_with_1_mol_per_L_of_etchant": {"ωB97M-V": 4.3, "PBE0-D3(BJ)": 6.3, "r²SCAN-D4": 8.6, "LC-ωPBE-D3(BJ)": 2.0, "ωB97M-V in C-PCM": 4.0}}], "another_path": {"mechanism": "oxidation in several steps", "points": ["the reactants' complex", "saddle 1", "intermediate 1", "saddle 2", "intermediate 2", {"point": "held point 1", "what": "No lower saddle was found for this part, in which Si5–O8 forms. In its place this is the structure relaxed with Si5–O8 held apart, from which DFT falls to the bonded side when it's let go.", "force_left_on_that_bond_eV_per_ang": 0.11, "free_energy_at_25_C_kJ_per_mol": {"ωB97M-V": 0.5, "PBE0-D3(BJ)": 19.6, "r²SCAN-D4": 12.4, "LC-ωPBE-D3(BJ)": 35.0, "ωB97M-V in C-PCM": -12.3}, "energy_without_thermal_terms_by_ωB97M-V_kJ_per_mol": -65.6, "centre": "Ge2", "centre's_charge": 0.35, "centre's_neighbours": [{"atoms": "Ge2–Si5", "group": "SiH₃(O), which leaves", "length_ang": 5.374, "bond_order": 0, "charge": 1.0}, {"atoms": "Ge2–O1", "group": "OH", "length_ang": 1.948, "bond_order": 0.65, "charge": -0.87, "hydrogen_bonds_accepted": 1, "angle_from_the_leaving_atom": 85}, {"atoms": "Ge2–O3", "group": "OH", "length_ang": 1.945, "bond_order": 0.65, "charge": -0.88, "hydrogen_bonds_accepted": 1, "angle_from_the_leaving_atom": 46}, {"atoms": "Ge2–Si4", "group": "SiH₃", "length_ang": 2.5, "bond_order": 0.97, "charge": 0.28, "angle_from_the_leaving_atom": 50}], "other_changing_bonds": [{"atoms": "Si5–O8", "length_ang": 3.366, "bond_order": 0.04}]}, {"point": "intermediate 3", "what": "an intermediate with the bond broken and nothing in its place", "molecules": "GeSiH₅O₂⁻ + SiH₆O₃ + H₂O", "free_energy_at_25_C_kJ_per_mol": {"ωB97M-V": -12.2, "PBE0-D3(BJ)": 3.3, "r²SCAN-D4": -4.1, "LC-ωPBE-D3(BJ)": 20.5, "ωB97M-V in C-PCM": -30.2}, "energy_without_thermal_terms_by_ωB97M-V_kJ_per_mol": -86.4, "centre": "Ge2", "centre's_charge": 0.36, "centre's_neighbours": [{"atoms": "Ge2–Si5", "group": "SiH₃(O)(O), which leaves", "length_ang": 5.268, "bond_order": 0, "charge": 1.0}, {"atoms": "Ge2–O1", "group": "OH", "length_ang": 1.946, "bond_order": 0.65, "charge": -0.86, "hydrogen_bonds_accepted": 1, "angle_from_the_leaving_atom": 82}, {"atoms": "Ge2–O3", "group": "OH", "length_ang": 1.957, "bond_order": 0.63, "charge": -0.85, "hydrogen_bonds_accepted": 1, "angle_from_the_leaving_atom": 35}, {"atoms": "Ge2–Si4", "group": "SiH₃", "length_ang": 2.499, "bond_order": 0.97, "charge": 0.29, "angle_from_the_leaving_atom": 61}]}, {"point": "saddle 4", "what": "Between the two ends of its descents, H10 moves from O8 to O3.", "unstable_mode_per_cm": "624i", "that_mode_mostly_changes": ["O3–H10", "O8–H10"], "free_energy_at_25_C_kJ_per_mol": {"ωB97M-V": -2.9, "PBE0-D3(BJ)": 12.5, "r²SCAN-D4": 3.0, "LC-ωPBE-D3(BJ)": 28.9, "ωB97M-V in C-PCM": -18.6}, "energy_without_thermal_terms_by_ωB97M-V_kJ_per_mol": -69.9, "note": "By ωB97M-V, with the thermal terms, it lies under a neighbouring minimum, and so is no barrier from that side.", "centre": "Ge2", "centre's_charge": 0.39, "centre's_neighbours": [{"atoms": "Ge2–Si5", "group": "SiH₃(O)(O), which leaves", "length_ang": 4.571, "bond_order": 0, "charge": 0.99}, {"atoms": "Ge2–O1", "group": "OH", "length_ang": 1.914, "bond_order": 0.7, "charge": -0.87, "hydrogen_bonds_accepted": 1, "angle_from_the_leaving_atom": 60}, {"atoms": "Ge2–O3", "group": "OH₂", "length_ang": 2.022, "bond_order": 0.53, "charge": -0.77, "hydrogen_bonds_accepted": 0, "angle_from_the_leaving_atom": 48}, {"atoms": "Ge2–Si4", "group": "SiH₃", "length_ang": 2.517, "bond_order": 0.97, "charge": 0.29, "angle_from_the_leaving_atom": 66}], "other_changing_bonds": [{"atoms": "O3–H10", "length_ang": 1.205, "bond_order": 0.42}, {"atoms": "Si5–O8", "length_ang": 1.903, "bond_order": 0.42}, {"atoms": "O8–H10", "length_ang": 1.206, "bond_order": 0.42}]}, {"point": "intermediate 4", "what": "an intermediate with the bond broken and nothing in its place", "molecules": "GeSiH₆O₂ + SiH₅O₃⁻ + H₂O", "free_energy_at_25_C_kJ_per_mol": {"ωB97M-V": 0.5, "PBE0-D3(BJ)": 19.2, "r²SCAN-D4": 11.1, "LC-ωPBE-D3(BJ)": 35.8, "ωB97M-V in C-PCM": -13.3}, "energy_without_thermal_terms_by_ωB97M-V_kJ_per_mol": -73.3, "centre": "Ge2", "centre's_charge": 0.41, "centre's_neighbours": [{"atoms": "Ge2–Si5", "group": "SiH₃(O)(O), which leaves", "length_ang": 4.634, "bond_order": 0, "charge": 1.01}, {"atoms": "Ge2–O1", "group": "OH", "length_ang": 1.897, "bond_order": 0.74, "charge": -0.86, "hydrogen_bonds_accepted": 1, "angle_from_the_leaving_atom": 58}, {"atoms": "Ge2–O3", "group": "OH₂", "length_ang": 2.113, "bond_order": 0.44, "charge": -0.71, "hydrogen_bonds_accepted": 0, "angle_from_the_leaving_atom": 50}, {"atoms": "Ge2–Si4", "group": "SiH₃", "length_ang": 2.513, "bond_order": 0.98, "charge": 0.3, "angle_from_the_leaving_atom": 65}]}, {"point": "saddle 5", "what": "Between the two ends of its descents, Si5–O6 breaks and H18 moves from O1 to O6.", "unstable_mode_per_cm": "510i", "that_mode_mostly_changes": ["O6–H18", "O1–H18"], "free_energy_at_25_C_kJ_per_mol": {"ωB97M-V": 5.9, "PBE0-D3(BJ)": 22.8, "r²SCAN-D4": 9.4, "LC-ωPBE-D3(BJ)": 40.1, "ωB97M-V in C-PCM": -11.7}, "energy_without_thermal_terms_by_ωB97M-V_kJ_per_mol": -59.1, "centre": "Ge2", "centre's_charge": 0.38, "centre's_neighbours": [{"atoms": "Ge2–Si5", "group": "SiH₃(O)(O), which leaves", "length_ang": 4.635, "bond_order": 0, "charge": 1.03}, {"atoms": "Ge2–O1", "group": "OH₂", "length_ang": 2.027, "bond_order": 0.54, "charge": -0.76, "hydrogen_bonds_accepted": 0, "angle_from_the_leaving_atom": 57}, {"atoms": "Ge2–O3", "group": "OH", "length_ang": 1.926, "bond_order": 0.69, "charge": -0.87, "hydrogen_bonds_accepted": 1, "angle_from_the_leaving_atom": 118}, {"atoms": "Ge2–Si4", "group": "SiH₃", "length_ang": 2.491, "bond_order": 0.97, "charge": 0.32, "angle_from_the_leaving_atom": 137}], "other_changing_bonds": [{"atoms": "O1–H18", "length_ang": 1.176, "bond_order": 0.46}, {"atoms": "Si5–O6", "length_ang": 2.179, "bond_order": 0.24}, {"atoms": "O6–H18", "length_ang": 1.242, "bond_order": 0.39}]}, {"point": "intermediate 5", "what": "an intermediate with the bond broken and nothing in its place", "molecules": "GeSiH₅O₂⁻ + SiH₄O + H₂O₂ + H₂O", "free_energy_at_25_C_kJ_per_mol": {"ωB97M-V": -31.4, "PBE0-D3(BJ)": -17.7, "r²SCAN-D4": -25.6, "LC-ωPBE-D3(BJ)": 0.8, "ωB97M-V in C-PCM": -50.6}, "energy_without_thermal_terms_by_ωB97M-V_kJ_per_mol": -106.5, "centre": "Ge2", "centre's_charge": 0.37, "centre's_neighbours": [{"atoms": "Ge2–Si5", "group": "SiH₃(O), which leaves", "length_ang": 4.823, "bond_order": 0, "charge": 1.03}, {"atoms": "Ge2–O1", "group": "OH", "length_ang": 1.984, "bond_order": 0.59, "charge": -0.8, "hydrogen_bonds_accepted": 2, "angle_from_the_leaving_atom": 46}, {"atoms": "Ge2–O3", "group": "OH", "length_ang": 1.947, "bond_order": 0.65, "charge": -0.85, "hydrogen_bonds_accepted": 1, "angle_from_the_leaving_atom": 118}, {"atoms": "Ge2–Si4", "group": "SiH₃", "length_ang": 2.497, "bond_order": 0.97, "charge": 0.29, "angle_from_the_leaving_atom": 58}]}, {"point": "saddle 6", "what": "Between the two ends of its descents, Ge2–O6 forms, O6–O7 breaks and H18 moves from O1 to O7.", "unstable_mode_per_cm": "447i", "that_mode_mostly_changes": ["O6–O7", "Ge2–O6"], "free_energy_at_25_C_kJ_per_mol": {"ωB97M-V": 28.2, "PBE0-D3(BJ)": 32.3, "r²SCAN-D4": 3.4, "LC-ωPBE-D3(BJ)": 71.7, "ωB97M-V in C-PCM": 16.1}, "energy_without_thermal_terms_by_ωB97M-V_kJ_per_mol": -30.3, "centre": "Ge2", "centre's_charge": 0.44, "centre's_neighbours": [{"atoms": "Ge2–Si5", "group": "SiH₃(O), which leaves", "length_ang": 4.185, "bond_order": 0, "charge": 1.02}, {"atoms": "Ge2–O1", "group": "OH", "length_ang": 1.953, "bond_order": 0.6, "charge": -0.86, "hydrogen_bonds_accepted": 1, "angle_from_the_leaving_atom": 63}, {"atoms": "Ge2–O3", "group": "OH", "length_ang": 1.908, "bond_order": 0.69, "charge": -0.93, "hydrogen_bonds_accepted": 0, "angle_from_the_leaving_atom": 156}, {"atoms": "Ge2–Si4", "group": "SiH₃", "length_ang": 2.493, "bond_order": 0.94, "charge": 0.3, "angle_from_the_leaving_atom": 75}, {"atoms": "Ge2–O6", "group": "OH(O)", "length_ang": 2.64, "bond_order": 0.17, "charge": -0.43, "hydrogen_bonds_accepted": 0, "angle_from_the_leaving_atom": 74}], "other_changing_bonds": [{"atoms": "O6–O7", "length_ang": 1.601, "bond_order": 0.86}]}, "the products' complex"], "barrier_at_25_C_kJ_per_mol": {"ωB97M-V": 59.6, "PBE0-D3(BJ)": 50.0, "r²SCAN-D4": 29.0, "LC-ωPBE-D3(BJ)": 71.7, "ωB97M-V in C-PCM": 66.7}}, "net_reaction": {"about": "That bond's reaction with the neutral reagent, between separate molecules in the continuum with no explicit water, each at 1 mol/L but for water, which is pure. The path's own products may differ from these, as by taking up water. Against eight measured equilibria, ωB97M-V's net reactions are 28 kJ/mol (109%) too favourable for the four in which HF replaces a borate's OH, and 6 (47%) off on average for the rest.", "smiles": "OO + [OH][Ge]([OH])([SiH3])[SiH3] >> O + [OH][Ge]([OH])([SiH3])[O][SiH3]", "free_energy_at_25_C_kJ_per_mol": {"ωB97M-V": -456.6, "PBE0-D3(BJ)": -434.8, "r²SCAN-D4": -448.8, "LC-ωPBE-D3(BJ)": -449.6, "CCSD(T)": -465.3, "ωB97M-V in C-PCM": -457.1}, "energy_without_thermal_terms_by_ωB97M-V_kJ_per_mol": -472.5}, "other_saddles_or_held_points": {"about": "These are the structures' own B3LYP-D4 energies, with no thermal terms, above the reactants' complex. None is on the paths above.", "list": [{"between": ["the products' complex", "intermediate 1"], "is_a_saddle": true, "energy_kJ_per_mol": 16.9, "changing_bonds_ang": ["Ge–Si 2.70", "Ge–O 2.63", "O–O 1.62"]}, {"between": ["the reactants' complex", "an adduct"], "is_a_saddle": true, "energy_kJ_per_mol": 18.3, "changing_bonds_ang": ["Ge–O 2.76"]}, {"between": ["intermediate 1", "an adduct"], "is_a_saddle": true, "energy_kJ_per_mol": 20.1, "changing_bonds_ang": ["Ge–O 2.82", "Si–O 2.46"]}, {"between": ["the reactants' complex", "an intermediate with the bond whole"], "is_a_saddle": true, "energy_kJ_per_mol": 33.0, "changing_bonds_ang": ["Si–O 2.29", "O–H 1.06", "O–H 1.45"]}]}, "starts_in_the_search": 8423, "series": ["Ge–SiH₃, with OH or SiH₃ on the centre, in which what changes is the number of SiH₃ groups on the centre", "Ge(SiH₃)–SiH₃, with H or OH on the centre, in which what changes is the number of OH groups on the centre", "Ge(SiH₃)–SiH₃, with OH or F on the centre, in which what changes is the number of F groups on the centre", "M(OH)₂ with two M′H₃ groups, one of which leaves, in which what changes is the elements M and M′", "Ge(SiH₃)(OH)₂–SiH₃ with each etchant"], "structures_ang": {"the separate cluster": ["O -0.869 -1.745 0.795", "Ge -0.064 -0.153 0.389", "O 0.074 0.758 1.970", "Si 2.197 -0.765 -0.128", "Si -1.464 1.079 -1.136", "H -1.830 -1.659 0.901", "H -0.764 1.171 2.234", "H 2.761 -1.532 1.010", "H 2.994 0.466 -0.354", "H 2.204 -1.599 -1.355", "H -0.835 2.392 -1.423", "H -1.609 0.303 -2.392", "H -2.795 1.282 -0.510"], "the reactants' complex": ["O 0.035 1.127 -1.768", "Ge 0.017 1.244 0.037", "O -1.355 0.143 0.552", "Si -0.684 3.485 0.547", "Si 2.097 0.407 0.922", "O -0.763 -1.252 -2.395", "O -2.092 -1.255 -1.769", "O -0.272 -2.156 1.546", "O 0.516 -2.904 -0.914", "H -0.231 0.182 -2.063", "H -1.012 -0.677 0.991", "H 0.248 4.456 -0.081", "H -2.054 3.700 0.015", "H -0.686 3.691 2.017", "H 2.005 0.221 2.392", "H 2.448 -0.879 0.271", "H 3.157 1.406 0.628", "H -1.939 -0.751 -0.934", "H 0.023 -2.499 0.657", "H -0.937 -2.788 1.857", "H 1.453 -2.665 -0.977", "H 0.026 -2.235 -1.531"], "saddle 1": ["O 1.875 -0.643 0.758", "Ge 0.494 -1.171 -0.311", "O 0.824 -0.469 -1.961", "Si 0.906 -3.516 -0.630", "Si -1.659 -0.536 0.573", "O -0.632 1.783 0.402", "O -1.692 2.707 0.783", "O -0.071 2.132 -2.074", "O 1.177 1.605 2.223", "H 1.669 0.164 1.290", "H 0.526 0.471 -2.043", "H 0.712 -4.240 0.654", "H 2.300 -3.735 -1.099", "H -0.035 -4.071 -1.637", "H -2.554 0.231 -0.328", "H -2.323 -1.887 0.647", "H -1.652 -0.076 1.980", "H -2.477 2.327 0.348", "H -0.295 2.066 -1.078", "H 0.660 2.764 -2.133", "H 0.439 1.765 1.539", "H 1.806 2.330 2.096"], "intermediate 1": ["O -1.591 0.933 1.171", "Ge -0.951 0.270 -0.519", "O -0.158 1.879 -1.039", "Si -3.015 0.527 -1.825", "Si 0.751 -1.785 -0.159", "O 1.965 -3.031 0.275", "O 2.041 -4.046 -0.770", "O 2.285 1.888 0.449", "O 0.589 1.628 2.591", "H -2.045 0.226 1.656", "H -0.241 1.352 2.108", "H -4.083 -0.394 -1.333", "H -2.826 0.211 -3.273", "H -3.581 1.909 -1.758", "H 1.377 -1.349 -1.435", "H -0.427 -2.682 -0.279", "H 1.056 -1.113 1.134", "H 0.736 1.931 -0.637", "H 1.739 1.813 1.272", "H 2.838 -3.781 -1.262", "H 2.708 2.758 0.507", "H 0.834 0.858 3.126"], "saddle 2": ["O -2.956 -0.085 -1.767", "Ge -1.441 -0.230 -0.623", "O -0.937 1.628 -0.618", "Si 0.146 -0.852 -2.393", "Si -1.522 -0.860 2.204", "O 0.046 -0.845 1.510", "O 1.153 -0.913 2.535", "O 2.985 0.057 0.791", "O 1.687 2.094 -0.450", "H -3.762 -0.073 -1.229", "H 0.703 1.924 -0.526", "H -0.237 -2.146 -3.035", "H 1.524 -1.055 -1.854", "H 0.269 0.146 -3.501", "H -2.266 0.426 2.261", "H -1.139 -1.109 3.633", "H -2.422 -1.996 1.886", "H -1.333 2.060 0.154", "H 3.116 -0.634 0.124", "H 1.880 -0.564 1.949", "H 2.516 0.787 0.307", "H 1.990 2.241 -1.359"], "intermediate 2": ["O 1.897 -1.956 -0.491", "Ge 0.441 -1.444 0.681", "O -0.796 -0.879 -0.760", "Si 1.326 0.896 0.912", "Si -2.743 0.685 2.575", "O -3.227 0.005 1.109", "O -2.601 0.789 0.048", "O 2.859 -0.533 -2.518", "O 0.297 0.608 -2.786", "H 1.885 -2.916 -0.618", "H -1.888 0.140 -0.287", "H 2.542 1.186 0.088", "H 0.346 1.976 0.576", "H 1.743 1.183 2.323", "H -3.472 -0.134 3.569", "H -1.278 0.565 2.743", "H -3.148 2.108 2.636", "H 1.225 0.288 -2.777", "H 3.475 0.100 -2.122", "H 2.533 -1.086 -1.749", "H -1.283 -1.655 -1.077", "H -0.133 0.073 -2.075"], "saddle 3": ["O 1.124 -0.059 1.392", "Ge 0.269 -1.083 0.032", "O 1.606 -1.074 -1.283", "Si 0.726 -3.347 0.887", "Si -2.238 0.193 -0.241", "O -0.861 1.199 -0.454", "O -1.172 2.738 -0.350", "O 0.739 1.291 -2.724", "O 0.877 2.636 1.501", "H 1.969 -0.432 1.686", "H 1.441 -0.319 -1.883", "H 0.353 -4.393 -0.109", "H -0.066 -3.629 2.119", "H 2.162 -3.571 1.236", "H -2.603 -0.797 -1.291", "H -2.480 -0.372 1.114", "H -3.304 1.239 -0.387", "H -0.482 2.904 0.341", "H 0.093 1.307 -1.983", "H 0.212 1.073 -3.507", "H 0.651 2.852 2.418", "H 0.983 1.645 1.486"], "the products' complex": ["O -0.304 1.154 -1.918", "Ge 0.736 -0.258 -1.535", "O 1.306 -0.196 0.150", "Si 2.545 -0.413 -3.090", "Si -0.330 0.551 3.414", "O -0.343 -1.732 -1.548", "O -0.612 0.240 1.858", "O -1.801 -1.955 0.867", "O -1.947 1.716 0.180", "H -0.926 1.379 -1.173", "H 0.565 -0.028 0.825", "H 3.356 -1.602 -2.738", "H 1.977 -0.557 -4.451", "H 3.362 0.820 -2.996", "H 1.115 0.828 3.692", "H -1.085 1.745 3.908", "H -0.714 -0.584 4.311", "H -0.830 -1.821 -2.383", "H -1.362 -1.964 -0.009", "H -1.396 -1.159 1.306", "H -1.448 1.192 0.888", "H -1.864 2.644 0.443"], "held point 1": ["O -1.046 1.649 -2.357", "Ge 0.875 1.360 -2.506", "O 0.849 -0.562 -2.205", "Si 1.172 1.930 -0.090", "Si 0.241 -1.733 1.843", "O 1.038 -1.728 3.347", "O 1.424 -0.354 3.631", "O -1.308 -1.842 -1.144", "O -2.590 0.583 -0.474", "H -0.505 -1.404 -1.530", "H 1.041 -0.990 -3.052", "H 2.449 1.415 0.500", "H 0.091 1.499 0.853", "H 1.253 3.418 0.080", "H 1.184 -1.291 0.798", "H -0.940 -0.850 1.920", "H -0.124 -3.161 1.721", "H -1.440 1.667 -3.242", "H -2.023 1.019 -1.176", "H -1.848 -1.081 -0.841", "H -2.191 0.854 0.367", "H 2.396 -0.398 3.556"], "intermediate 3": ["O -1.211 1.810 -2.308", "Ge 0.643 1.353 -2.680", "O 0.546 -0.513 -2.098", "Si 1.355 2.153 -0.421", "Si -0.036 -1.840 1.454", "O 0.622 -2.495 2.988", "O 2.074 -2.571 2.908", "O -0.990 -1.205 -0.169", "O -2.456 1.031 -0.117", "H -0.377 -0.957 -0.952", "H 0.448 -1.081 -2.878", "H 2.577 1.460 0.097", "H 0.345 2.073 0.681", "H 1.739 3.601 -0.486", "H 0.683 -0.545 1.511", "H -1.389 -1.979 2.053", "H 0.544 -2.873 0.563", "H -1.728 1.759 -3.125", "H -2.014 1.376 -0.952", "H -1.577 -0.405 -0.047", "H -2.153 1.622 0.589", "H 2.354 -1.772 3.390"], "saddle 4": ["O 1.905 1.272 -0.723", "Ge 0.937 1.505 -2.357", "O 0.405 -0.444 -2.453", "Si -1.161 2.264 -1.193", "Si -0.562 -1.410 0.829", "O 0.017 -1.012 2.515", "O 0.818 -2.098 3.060", "O -1.119 -1.592 -0.982", "O 1.684 1.211 2.017", "H -0.395 -1.012 -1.753", "H 0.343 -0.753 -3.370", "H -2.329 1.336 -1.318", "H -1.624 3.540 -1.831", "H -1.035 2.588 0.261", "H 0.803 -1.729 0.344", "H -1.137 -0.039 0.869", "H -1.411 -2.558 1.243", "H 2.839 1.122 -0.932", "H 1.132 0.429 2.236", "H -2.031 -1.308 -1.155", "H 1.727 1.225 1.029", "H 0.192 -2.535 3.665"], "intermediate 4": ["O 1.906 1.230 -0.721", "Ge 0.992 1.553 -2.352", "O 0.435 -0.477 -2.531", "Si -1.135 2.266 -1.220", "Si -0.595 -1.420 0.830", "O 0.004 -0.994 2.541", "O 0.865 -2.039 3.081", "O -1.134 -1.591 -0.905", "O 1.632 1.218 2.028", "H -0.252 -0.924 -1.881", "H 0.168 -0.699 -3.437", "H -2.289 1.334 -1.405", "H -1.576 3.559 -1.836", "H -1.032 2.543 0.244", "H 0.799 -1.685 0.384", "H -1.227 -0.071 0.955", "H -1.361 -2.604 1.317", "H 2.839 1.048 -0.908", "H 1.078 0.433 2.246", "H -2.050 -1.317 -1.066", "H 1.693 1.220 1.043", "H 0.240 -2.583 3.592"], "saddle 5": ["O -0.276 -0.679 0.489", "Ge -0.098 -0.518 -1.524", "O -1.709 0.519 -1.718", "Si -1.330 -2.652 -1.888", "Si 3.137 1.057 1.398", "O 0.961 1.147 1.474", "O 0.409 2.292 0.775", "O 2.994 0.878 -0.266", "O -3.008 0.025 0.595", "H -1.220 -0.591 0.752", "H -1.474 1.458 -1.779", "H -2.624 -2.760 -1.144", "H -0.520 -3.842 -1.482", "H -1.666 -2.872 -3.330", "H 2.976 2.418 1.974", "H 4.649 0.936 1.416", "H 2.770 -0.091 2.273", "H 0.319 0.199 0.995", "H -3.637 -0.697 0.448", "H -2.676 0.267 -0.311", "H 2.097 0.754 -0.628", "H -0.075 2.751 1.482"], "intermediate 5": ["O -1.267 0.401 -0.917", "Ge -0.005 0.222 -2.438", "O 0.893 1.913 -2.090", "Si 1.729 -0.988 -1.109", "Si -1.138 -2.585 1.317", "O 0.455 2.761 0.321", "O -0.989 2.787 0.228", "O -0.936 -0.952 1.248", "O 0.700 0.957 2.459", "H -1.102 -0.453 0.379", "H 0.561 2.580 -2.710", "H 2.943 -1.196 -1.963", "H 2.230 -0.319 0.130", "H 1.317 -2.366 -0.696", "H -2.263 -2.917 2.230", "H 0.092 -3.221 1.850", "H -1.437 -3.134 -0.030", "H -2.171 0.339 -1.263", "H 0.704 1.596 1.714", "H 0.147 0.219 2.120", "H 0.723 2.475 -0.618", "H -1.188 1.882 -0.161"], "saddle 6": ["O -0.972 1.284 0.007", "Ge 0.922 1.485 -0.423", "O 0.809 3.273 -1.080", "Si 1.413 2.160 1.925", "Si -0.177 -1.822 1.894", "O 0.445 -0.473 -2.129", "O -0.004 -1.696 -3.061", "O -1.373 -1.061 1.051", "O -2.166 -2.335 -1.349", "H -1.909 -1.891 -0.513", "H 0.857 3.252 -2.048", "H 0.979 1.120 2.907", "H 2.874 2.363 2.170", "H 0.741 3.431 2.342", "H -0.203 -1.455 3.333", "H 1.161 -1.484 1.345", "H -0.413 -3.281 1.768", "H -1.453 1.144 -0.824", "H -1.437 -2.129 -1.972", "H 1.415 -0.567 -2.188", "H -1.216 -0.121 0.692", "H -0.293 -1.200 -3.847"]}, "run_times": ["search by a learned potential (OrbMol-v2) plus a model of solvation, 4 runs (9 to 22 atoms): 35 to 1,253 s each on 16 vCPUs (AMD EPYC).", "convergence of saddles, with the descents to their ends, by B3LYP-D4 in C-PCM water, in PySCF, 15 runs (22 atoms): 305 to 1,353 s each on 8 vCPUs (AMD EPYC, Intel Xeon).", "relaxation of the lowest candidates by B3LYP-D4 in C-PCM water, in PySCF, 7 runs (22 atoms): 360 to 497 s each on 8 vCPUs (AMD EPYC, Intel Xeon).", "vibrations by B3LYP-D4 in C-PCM water, in PySCF, 16 runs (13 to 22 atoms): 110 to 586 s each on 16 vCPUs (AMD EPYC, Intel Xeon).", "def2-TZVPD single points in PySCF, in four functionals in SMD water, and in ωB97M-V also in C-PCM and a vacuum, 25 runs (3 to 22 atoms): 18 to 1,025 s each on 4 vCPUs (AMD EPYC, Intel Xeon).", "relaxation of the lowest candidates by B3LYP-D4 in C-PCM water, in PySCF, 5 runs (3 to 14 atoms): 17 to 191 s each on 4 vCPUs (AMD EPYC).", "vibrations by B3LYP-D4 in C-PCM water, in PySCF, 3 runs (3 to 9 atoms): 7 to 74 s each on 4 vCPUs (AMD EPYC).", "search by a learned potential (OrbMol-v2) plus a model of solvation, 2 runs (3 to 4 atoms): 10 to 60 s each on 4 vCPUs (AMD EPYC)."]}